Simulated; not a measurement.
{"formula": "Ba3GeS5", "space_group": "Pnma", "property": "the gap and the moments in a hybrid functional", "method": {"name": "a hybrid functional, starting from the crystal as relaxed in r²SCAN+rVV10", "program": "dft", "settings": {"hybrid": "r2SCAN0"}, "run_in": "r²SCAN0", "as_run": ["The DFT code calculated the crystal as relaxed in r²SCAN+rVV10, with no atom moved, in r²SCAN0, which has 25% exact exchange at every range, with the rest of exchange and correlation from r²SCAN."], "in_general": "Bands and any moments are made self-consistent in the hybrid from the ground state's magnetic order, with atoms held and without spin–orbit coupling. The less a crystal screens, the more exact exchange it needs. In our tests against 125 nonmagnetic solids' measured gaps, HSE06 was mostly nearer where PBE0 gave under 5 eV, which averaged 0.5 too wide. PBE0 was nearer above. Beyond 6.5 eV both fell short. The DFT code gives the levels and the moments, and our own scripts find the band edges among them."}, "notes": ["The DFT code calculated the crystal as relaxed in r²SCAN+rVV10, with no atom moved, in r²SCAN0, which has 25% exact exchange at every range, with the rest of exchange and correlation from r²SCAN."], "values": {"band_gap_by_r²SCAN0_in_eV": 4.12}, "structure": {"cell": {"a": 12.001, "b": 9.564, "c": 8.599}, "sites": [["Ba", "4c", 0.0203, 0.25, 0.1128], ["Ba", "8d", 0.182, 0.0179, 0.5761], ["Ge", "4c", 0.4008, 0.25, 0.8054], ["S", "4c", 0.2188, 0.25, 0.8493], ["S", "4c", 0.2657, 0.25, 0.3182], ["S", "4c", 0.4988, 0.25, 0.0201], ["S", "8d", 0.0557, 0.5593, 0.1801]], "relaxed_in": "r²SCAN+rVV10", "starting_structure": "a measured one from the Crystallography Open Database"}, "notes_on_the_results": {"notes": ["Band gap (r²SCAN0): 4.12 eV, indirect, from Γ to a point near k = (0, 0, 0.42). The least direct gap is 4.22 eV, at a point near k = (0, 0, 0.32). r²SCAN+rVV10's own gap is 2.51 eV, and its least direct gap is 2.60 eV. Here k is in the reciprocal axes of the conventional cell."]}, "run_times": {"this_calculation": ["r²SCAN0 single point with band energies (36 atoms, 8 k-points, bands at 6 k-points): 50 s on 32 vCPUs (AMD EPYC)."]}}